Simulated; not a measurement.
{"formula": "C10H12S4", "space_group": "P-1", "property": "band gap under pressure", "method": {"name": "r²SCAN+rVV10, from cells of slightly less and more volume with the shape and atoms relaxed, at 0 K", "program": "dft", "known_error": "In our tests of r²SCAN on nine mostly stiff crystals without moments, the gap's dE/d ln V was on average 1.0 eV from the measured one and its dE/dP 7 meV per GPa, though a soft crystal's error per GPa can be many times that."}, "notes": ["Its molecules, chains or layers are only weakly bound to one another, so the modulus, and any slope per GPa, is rough."], "caution": "Some of these results are doubtful; see the notes after them.", "values": {"gap_slope_with_pressure_meV_per_GPa": -8.6, "gap_slope_with_log_volume_eV": 0.1, "least_direct_gap_slope_with_log_volume_eV": 0.66, "hydrostatic_bulk_modulus_GPa": 11.6}, "structure": {"cell": {"a": 5.945, "b": 6.604, "c": 7.619, "alpha": 106.43, "beta": 102.83, "gamma": 97.73}, "sites": [["C", "2i", 0.0064, 0.0695, 0.2575], ["C", "2i", 0.0444, 0.1428, 0.7671], ["C", "2i", 0.1569, 0.7988, 0.8098], ["C", "2i", 0.2726, 0.2984, 0.8735], ["C", "2i", 0.3935, 0.9908, 0.4401], ["H", "2i", 0.1126, 0.749, 0.9255], ["H", "2i", 0.1489, 0.6537, 0.6935], ["H", "2i", 0.2541, 0.4189, 0.9992], ["H", "2i", 0.3385, 0.8901, 0.8604], ["H", "2i", 0.3345, 0.3847, 0.7844], ["H", "2i", 0.4085, 0.2158, 0.9213], ["S", "2i", 0.1862, 0.7462, 0.3299], ["S", "2i", 0.2972, 0.2095, 0.3818]], "relaxed_in": "r²SCAN+rVV10", "starting_structure": "a measured one from the Crystallography Open Database"}, "ground_state": {"method": "r²SCAN+rVV10", "program": "dft", "energy_above_hull_meV_per_atom": 149, "band_gap_eV": 1.58, "magnetic_order": "none"}, "notes_on_the_results": {"notes": ["With 2% less and more volume (steps of 0.02 in ln V), and the shape and atoms relaxed, the pressure changes by +0.25 and −0.21 GPa, which is a bulk modulus of 11.6 GPa. Each 1% of volume changes a by 0.28%, b by 0.38% and c by 0.48%, and the angles too.", "The r²SCAN+rVV10 gap changes by −2 meV when squeezed and by +2 meV when stretched, so dE/d ln V is 0.10 eV and dE/dP is −8.6 meV per GPa.", "The least direct gap changes by −13 meV when squeezed and by +13 meV when stretched, so its dE/d ln V is 0.66 eV and its dE/dP is −56.7 meV per GPa.", "A slope of under 1 eV in the volume is within the method's error, so even its sign is unsure.", "The remaining notes are on the crystal's structure and ground state.", "Its volume ends 5% smaller than in the measured structure from which it began. The calculation leaves out thermal and zero-point expansion.", "In our tests on crystals of molecules, so narrow a gap in r²SCAN+rVV10 was typically 25 to 40% narrower than HSE06's, which may itself be too narrow."]}, "run_times": {"this_property": ["r²SCAN+rVV10 relaxation in a fixed cell, 11 runs (26 atoms, 175 k-points): from 9 s (3 steps) to 86 s (9 steps) on 16 vCPUs, summing to 6.5 min.", "r²SCAN+rVV10 single point with band energies, 3 runs (26 atoms, 45 k-points, bands at 70 k-points): 4 to 14 s each on 16 vCPUs, summing to 29 s.", "Together these used 1.9 vCPU-hours."]}}